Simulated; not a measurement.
{"formula": "MnFe3Te4", "space_group": "Cm", "property": "band gap", "method": {"name": "HSE06, without phonons or spin–orbit coupling, but for the values that name the coupling", "program": "dft", "known_error": "In our tests on 44 magnetic insulators of 3d metals, HSE06 missed the measured gap, mostly an edge of absorption, by 0.7 eV on average, and was usually too wide."}, "notes": ["Whether the gap is direct is judged in the zone of the magnetic cell, which is twice as large as the crystal's primitive cell and folds its bands.", "HSE06 can open a false gap in a magnetic chalcogenide, pnictide or intermetallic compound of V, Cr, Fe, Co or Ni that is really a metal, or make a real gap far too wide: in one of our tests three times the measured one.", "That is with the moments along c, and is only an estimate, since a magnet's band edges may be other states in the two methods.", "The remaining notes are on the crystal's structure and ground state.", "r²SCAN's large moments can open a gap in a chalcogenide or pnictide of Fe, Co or Ni that is really a metal, as FeSe is, though a real gap may also be over twice as wide.", "r²SCAN can choose the wrong magnetic order, or give one to a crystal that really has none."], "caution": "The crystal's structure or ground state is in some doubt; see the notes after the results.", "values": {"band_gap_eV": 1.34, "gap_type": "indirect", "least_direct_gap_eV": 1.51, "band_gap_with_spin_orbit_eV": 1.33}, "structure": {"cell": {"a": 8.335, "b": 8.451, "c": 6.155, "beta": 91.94}, "sites": [["Mn", "2a", 0, 0, 0], ["Fe", "2a", 0.0187, 0, 0.5086], ["Fe", "4b", 0.2696, 0.2561, 0.0052], ["Te", "2a", 0.2694, 0, 0.2554], ["Te", "2a", 0.7511, 0, 0.2734], ["Te", "4b", 0.0135, 0.2598, 0.742]], "relaxed_in": "r²SCAN", "starting_structure": "a guess, made by putting other elements into a known structure and scaling its cell"}, "ground_state": {"method": "r²SCAN", "program": "dft", "energy_above_hull_meV_per_atom": 102, "band_gap_eV": 0.23, "band_gap_with_spin_orbit_eV": 0.22, "magnetic_order": "antiferromagnetic", "kind_of_order_is_decided_in_this_method": false}, "notes_on_the_results": {"notes": ["The gap with spin–orbit coupling is HSE06's, less the 0.01 eV that the coupling takes from the gap in r²SCAN on this structure.", "The coupling changes the ground state's gap, and its direct gaps on average, by so little that the bands are taken not to be inverted by it.", "The remaining notes are on the crystal's structure and ground state.", "The crystal's relaxation began in space group P-43m with 8 atoms in the primitive cell, and didn't keep that symmetry.", "The magnetic order is undecided, since the states that were compared may fill their orbitals differently."]}, "run_times": {"this_property": ["HSE06 single point with band energies (16 atoms, 16 k-points, bands at 3 k-points, spin-polarised): 2.1 min on 16 vCPUs (AMD EPYC)."]}}